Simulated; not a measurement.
{"formula": "Ru9Zn7Sb8", "space_group": "Fm-3m", "property": "dilute substitutional solute", "of": {"solute": "Si"}, "method": {"name": "r²SCAN supercell, relaxed in a fixed cell and corrected for its strain", "program": "dft", "known_error": "In pure non-magnetic metals, plain r²SCAN missed 22 measured heats of solution by 0.13 eV on average and up to 0.5, 32 changes of volume by 0.6 Å³ and up to 3.8, with transition metals' the worst, and 18 bindings with a vacancy by 0.07 eV and up to 0.2, and all three heats at saturation were 0.3 to 0.7 eV too high; no compound was checked."}, "notes": ["One atom of Si took the place of one of Zn or Sb or Ru in a supercell of 96 atoms that repeats every 11.9 Å, and the atoms were relaxed in the fixed cell. Each of six unlike sites was calculated.", "An element's sites are numbered in the order in which the structure lists them.", "The values leave out spin–orbit coupling."], "values": {"replaces": "Zn", "site": ["Zn", "4b", 0.5, 0.5, 0.5], "heat_of_solution_from_its_element_eV": -1.53, "chemical_potential_of_the_replaced_atom_for_that_heat_from_its_element_eV": -0.28, "heat_of_solution_at_saturation_eV": -0.19, "change_of_volume_Å3_per_solute_atom": -1.6}, "structure": {"cell": {"a": 11.904}, "sites": [["Ru", "4a", 0, 0, 0], ["Ru", "32f", 0.3765, 0.3765, 0.3765], ["Zn", "4b", 0.5, 0.5, 0.5], ["Zn", "24d", 0, 0.25, 0.25], ["Sb", "8c", 0.25, 0.25, 0.25], ["Sb", "24e", 0.2263, 0, 0]], "relaxed_in": "r²SCAN", "starting_structure": "a measured one from the Crystallography Open Database"}, "ground_state": {"method": "r²SCAN", "program": "dft", "energy_above_hull_meV_per_atom": 0, "magnetic_order": "none"}, "notes_on_the_results": {"notes": ["Its heat of solution on Zn1 is −1.53 eV, counted from Si (space group Fd-3m), so dissolving it gives off heat. That is for the growth of the host that favours the solute most, with a chemical potential, counted from the element at 0 K, of −0.28 eV for Zn, in equilibrium with elemental Ru and solid RuSb₂ from the Materials Project. The heat would be −0.69 eV on Zn2, −0.19 eV on Sb1, −0.07 eV on Ru2, 0.30 eV on Sb2 and 2.12 eV on Ru1, in the growth that favours each. So those differences needn't be site preferences. The Si prefers the site of Zn1 to that of Sb1 by 1.38 eV where the host is grown poorest in Zn, the site of Zn1 to that of Sb1 by 1.30 eV where it is poorest in Sb, and the site of Zn1 to that of Sb1 by 1.35 eV where it is poorest in Ru. At saturation the heat on Zn1 is −0.19 eV, with chemical potentials, counted from the elements at 0 K, of −1.26 eV for Si and −0.19 eV for Zn, in equilibrium with solid RuSb₂ from the Materials Project, solid RuZn₃ from the Materials Project and solid Ru₆ZnSi₅ (structure by analogy). That heat depends on how stable solid Ru₆ZnSi₅ really is, for which only a predicted structure was used. With little or no cost even then, it may dissolve far beyond the dilute limit, or form a compound that isn't listed.", "With the Si on Zn1, relaxing moves the nearest atoms: 8 Ru by 0.04 Å inwards. The Si stays on the site, and as nearest neighbours has 8 Ru at 2.50 Å. By the cell's stress and the host's bulk modulus, each atom of Si would shrink the crystal by 1.6 Å³, or 9% of a mean atom's volume. This state has no moments, and no run started with one on the solute.", "On Zn2 the Si would change the volume by −1.5 Å³, and has 4 Ru at 2.44 Å and 6 Sb at 3.03 to 3.07 Å. On Sb1 it would change the volume by −8.7 Å³, and has 4 Ru at 2.50 Å and 6 Zn at 2.94 Å. On Ru2 it would change the volume by +4.8 Å³, and has 4 Zn at 2.47 to 2.73 Å, 3 Ru at 2.52 Å and 4 Sb at 2.92 Å. On Sb2 it would change the volume by −6.7 Å³, and has 5 Ru at 2.61 to 2.70 Å and 4 Zn at 2.84 Å.", "No site between the atoms was calculated. Each cell was relaxed again after the Si had been pushed 0.3 Å off its place, so that no symmetry could hold it. That gained no more than 0.02 eV. A lower form may still have been missed. Zero-point motion and the entropy of vibrations are left out."]}, "run_times": {"this_property": ["Choice of a supercell: 2 s on 16 vCPUs (AMD EPYC).", "r²SCAN single point, 15 runs: from 12 s (24 atoms, 500 k-points) to 6.3 min (96 atoms, 3×3×3 k-mesh, spin-polarised) on 16 vCPUs, summing to 29 min.", "r²SCAN relaxation in a fixed cell, 18 runs (96 atoms, 3×3×3 k-mesh): from 21 s (4 steps) to 11 min (6 steps) on 16 vCPUs, summing to 54 min.", "Together these used 22 vCPU-hours.", "Its runs, timed or not, include those on the perfect crystal, but not any shared ones behind its elements' energies and its competing phases."]}}